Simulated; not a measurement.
{"formula": "MnPdAu4", "space_group": "C2/m", "property": "Mössbauer parameters", "of": {"nucleus": "197Au"}, "method": {"name": "r²SCAN", "program": "dft", "known_error": "Those of linear gold(I) were 11 to 38% too small, and those of square-planar gold(III) up to 1.9 mm/s off, most of all where the measured one is near zero. These runs use the DFT code's usual PAW data, as the ground state did."}, "notes": ["The hyperfine field rests on the calculated magnetic order, leaves out its orbital and dipolar parts, which can be as large, and isn't given as a value. It has hardly been tested at this nucleus, and may be several times off.", "Spin–orbit coupling is left out, which can move the gradients at and beside Au. In our tests it moved some heavy elements' by next to nothing, and Bi's in Bi₂Se₃ by over half.", "The gradients are those of the magnetic state, whose order, uneven filling of the orbitals or slight distortion can give a site a gradient or an asymmetry that the structure's symmetry forbids.", "Where the asymmetry is near 1, the signs and Vzz's axis say little.", "The remaining notes are on the crystal's structure and ground state.", "r²SCAN can give a metal moments that are too large, or that the real one lacks, and can choose the wrong order."], "caution": "The crystal's structure or ground state is in some doubt; see the notes after the results.", "structure": {"cell": {"a": 8.62, "b": 4.869, "c": 5.594, "beta": 120.32}, "sites": [["Mn", "2a", 0, 0, 0], ["Pd", "2c", 0, 0, 0.5], ["Au", "4i", 0.3296, 0, 0.4957], ["Au", "4i", 0.3325, 0, 0.9993]], "relaxed_in": "r²SCAN", "starting_structure": "a calculated one from the Alexandria database"}, "values": {"sites": {"Au1": {"isomer_shift_mm_per_s": null, "quadrupole_splitting_mm_per_s": 0.78, "Vzz_1e21_V_per_m2": 6.64, "asymmetry": 0.82, "Vzz_axis": "along its bonds to Au and Mn", "contact_hyperfine_field_T": null}, "Au2": {"isomer_shift_mm_per_s": null, "quadrupole_splitting_mm_per_s": 0.82, "Vzz_1e21_V_per_m2": 7.34, "asymmetry": 0.59, "Vzz_axis": "along b", "contact_hyperfine_field_T": null}}}, "ground_state": {"method": "r²SCAN", "program": "dft", "energy_above_hull_meV_per_atom": 64, "magnetic_order": "antiferromagnetic", "kind_of_order_is_decided_in_this_method": false}, "notes_on_the_results": {"notes": ["The parameters are for atoms at rest. Velocities are for the γ ray of 77.3 keV. The splitting has the sign of eQVzz, for the ground level's tabulated quadrupole moment Q of +547 mb (Stone, IAEA, INDC(NDS)-0833, 2021). A site's number counts its element's sites in the structure's order.", "At Au1 the isomer shift comes out as +0.52 mm/s.", "At Au1 the calculation gives a contact hyperfine field of size 39.3 T.", "At Au2 the isomer shift comes out as +1.42 mm/s.", "At Au2 the calculation gives a contact hyperfine field of size 23.2 T.", "By Löwdin's projections in the DFT code, Au1's d orbitals hold 9.74 electrons, and dxy + dx²−y² − (dxz + dyz)/2 − dz² is +0.01, with z along the axis of Vzz; Au2's d orbitals hold 9.75 electrons, and dxy + dx²−y² − (dxz + dyz)/2 − dz² is 0.00, with z along the axis of Vzz. These counts move charge from anions to cations, so they compare only between sites with like neighbours, and to about 0.03 electron. A positive imbalance makes Vzz more positive, but uneven p orbitals, which aren't counted, often outweigh it.", "The isomer shift is against a source in Pt, from the density at the nucleus by a straight line that is fitted to the measured shifts of 12 sites. It misses those by nearly a fifth of their range, so the shift isn't given as a value.", "The remaining notes are on the crystal's structure and ground state.", "The magnetic order is undecided, since the lowest states are too close to rank with confidence."]}, "run_times": {"this_property": ["r²SCAN single point with electric field gradients (12 atoms, 980 k-points, spin-polarised): 2.0 min on 16 vCPUs (Intel Xeon).", "r²SCAN single point with electric field gradients on a coarser k-mesh as a check (12 atoms, 480 k-points, spin-polarised): 91 s on 16 vCPUs (Intel Xeon).", "r²SCAN single point (12 atoms, 500 k-points, spin-polarised): 80 s on 16 vCPUs (AMD EPYC).", "Together these used 77 vCPU-minutes."]}}